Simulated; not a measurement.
{"material": "amorphous SiO₂/largely crystalline HfO₂ with an oxide layer of 50% Dy and 50% Sn", "family": "dipole layers between amorphous silica and largely crystalline hafnia", "design": {"dopant": "Sn", "codopant": "Dy", "share": 50}, "added_cations_1e14_per_cm2": {"Dy": 3.63, "Sn": 3.63}, "method": "Learned potentials made this structure. NEP89 quenched the two films, and PET-MAD relaxed them, and then, with every mass set to 25 u, melted the middle of the stack at 5000 K, held it at 3200 K for 4.5 ps, cooled it to 1400 K in 9 ps and then to 100 K, and relaxed it. r²SCAN in our DFT code at 500 eV (PAW, Γ point, dipole correction) then relaxed it for up to 12 steps, towards 0.12 eV/Å. Atoms tagged 0 stayed where the potentials put them, and those tagged 2 moved as one body. The undoped stacks' and crystalline oxides' values were calculated beforehand in our DFT code, with the same PAW files. A threshold shift is the vacuum step of a blank, which is the same stack with a layer of HfO₂, less this stack's. The learned potential is poor for open 4f shells, so it melted Y in place of Dy, and only the DFT relaxation tells the two apart. There Dy is trivalent, with its 4f electrons held in the core, so their levels are left out of the gap.", "check_against_measurements": "This method missed its check: for six elements, differences between mean shifts were 0.32 V off, where 0.25 was allowed and predicting no change gives 0.44. That supports a large change's direction, and not its size. The other quantities are unchecked. Measured with Dy alone, in other stacks: about −0.25 V from a 1 nm cap, of which an unknown share reached the interface (Van Elshocht et al., Journal of Vacuum Science and Technology B 27, 209, 2009). No measured shift was compared for Sn.", "limits": "There is no silicon channel, gate metal or fixed charge, and the layer was put at the interface by hand. The potentials have no explicit long-range electrostatics. PET-MAD's energies favour large dipoles more than r²SCAN's do, so it probably exaggerates differences between layers. The slab's free faces can set its gap. The melt's height is fixed by an assumed volume for each oxide, which the added thickness mostly repeats.", "note": "This is one small glass. Its step scatters from glass to glass by 0.6 to 1.2 V, depending on the layer, so only the mean of many is a prediction. A state's shares are as our DFT code divides it among the atoms, and another division would give other shares.", "caution": "Some of these results are doubtful; see the notes after them.", "zero_of_the_shifts": "The blank only adds HfO₂ to HfO₂, which should shift nothing, yet its vacuum step lies 0.26 ± 0.05 V from that of the stack with no layer, for an unknown cause. So the zero of these shifts is unsure by about that much, and those from the blank were mostly more negative than the measured ones. This layer's mean shift is negative from the blank and positive from the stack with no layer, so the calculation doesn't show which way it moves a threshold.", "threshold_shift_of_all_cells_V": {"mean": -0.231, "standard_error": 0.069, "cells": 121, "mean_from_the_stack_with_no_layer": 0.03}, "r2SCAN": {"vacuum_step_hafnia_less_silica_eV": -0.916, "slab_gap_eV": 3.011, "highest_filled_state_shares": {"Si": 0.01, "O": 0.96, "Hf": 0.0, "Dy": 0.0, "Sn": 0.02}, "lowest_empty_state_shares": {"Si": 0.05, "O": 0.59, "Hf": 0.01, "Dy": 0.02, "Sn": 0.33}, "threshold_shift_V": 0.064, "largest_force_left_eV_per_angstrom": 0.099, "dopants": {"Dy": {"effective_coordination_number": 4.77, "oxygen_bond_angstrom": 2.229, "share_of_its_oxygens_on_Si": 0.25, "share_of_its_oxygens_on_Hf": 0.62}, "Sn": {"effective_coordination_number": 4.89, "oxygen_bond_angstrom": 2.018, "share_of_its_oxygens_on_Si": 0.39, "share_of_its_oxygens_on_Hf": 0.44}}, "Si_O_Si_bridges": 42, "oxygens_on_one_Si": 12, "O_O_bonds": 0}, "structure_from_the_learned_potentials": {"cell_angstrom": [10.5, 10.5, 29.0], "elements": "Si O Si O O O O O O Si O O O O Si Si O Si O Si O O O O Si O Si Si O O Si O O Si Si Si O O O Si O Si O O O Si Si Si Si O O O O O O O O O O O Si Si O O Si O O Si O O O O O O O Hf Hf O O Hf O O O Hf O O Hf O Hf O O Hf O Hf O O Hf Hf O O Hf O O Hf O O O O Hf Hf Hf O O O O O Hf O Hf O O O O O O O O Hf Hf O O O Hf Hf Hf O O O O O O Hf Hf O Dy Sn Dy Sn Sn O O O O Dy O O O Dy O O O O O O Sn O", "tags": "0001010000110101000111100111100111110110010100100001100100011101111000111121211111212121212121111122121121212222111221222221121112212212122212221111111111111111111111", "positions_angstrom": [[9.522, 5.212, 6.293], [1.116, 10.161, 7.503], [8.882, 2.516, 6.286], [9.386, 0.227, 10.487], [2.77, 6.05, 5.46], [9.962, 2.391, 11.828], [8.828, 3.955, 5.509], [6.67, 3.954, 8.859], [2.35, 8.626, 5.578], [1.227, 9.735, 5.914], [0.812, 8.034, 12.658], [8.151, 7.406, 15.487], [7.623, 1.512, 6.019], [4.5, 8.511, 9.741], [9.323, 7.994, 6.232], [3.378, 4.49, 9.027], [2.025, 3.406, 5.198], [4.542, 7.228, 8.743], [2.175, 1.933, 7.249], [0.109, 1.033, 11.15], [6.301, 2.293, 10.696], [1.97, 4.434, 9.825], [0.829, 0.494, 12.516], [5.944, 7.46, 7.925], [6.15, 8.318, 6.545], [3.05, 0.233, 9.06], [8.179, 9.0, 14.996], [9.978, 7.732, 9.319], [0.913, 1.442, 9.744], [8.635, 5.38, 7.66], [1.447, 2.0, 5.791], [6.932, 10.244, 10.547], [4.75, 7.556, 15.445], [6.108, 0.843, 11.392], [9.442, 3.903, 11.594], [1.065, 5.531, 10.594], [1.71, 0.561, 5.07], [4.21, 3.151, 9.355], [4.605, 0.33, 11.205], [3.375, 7.465, 6.029], [9.518, 6.581, 5.45], [8.977, 3.317, 16.252], [7.717, 8.217, 6.125], [4.329, 5.77, 9.391], [3.365, 7.484, 7.654], [2.111, 4.739, 6.174], [1.559, 8.18, 11.273], [8.258, 4.146, 8.636], [6.875, 0.624, 7.185], [3.033, 4.495, 7.47], [9.944, 7.774, 7.739], [8.297, 4.168, 12.707], [0.264, 4.826, 11.822], [5.924, 9.937, 6.637], [8.842, 2.826, 7.884], [8.546, 8.375, 9.743], [4.935, 7.755, 5.573], [0.576, 4.932, 6.672], [10.242, 9.147, 5.544], [0.631, 8.629, 10.005], [8.241, 9.972, 9.649], [5.749, 2.713, 9.238], [5.98, 1.523, 8.177], [6.736, 9.231, 14.219], [3.723, 9.859, 10.241], [8.882, 4.138, 10.112], [9.551, 9.216, 14.194], [1.67, 0.915, 8.401], [10.326, 1.927, 5.914], [8.086, 10.448, 8.03], [10.372, 6.218, 9.726], [2.679, 9.294, 11.309], [6.369, 3.861, 18.887], [1.083, 0.116, 15.723], [1.327, 4.648, 23.925], [10.044, 2.049, 19.66], [8.332, 6.093, 22.395], [5.917, 4.053, 14.632], [8.235, 6.292, 20.225], [10.099, 7.61, 19.659], [10.113, 0.445, 18.342], [1.277, 1.191, 20.373], [6.575, 2.258, 21.919], [6.752, 2.199, 19.871], [1.32, 2.205, 23.862], [6.584, 1.01, 18.256], [3.075, 3.5, 23.501], [1.305, 8.883, 19.682], [6.577, 3.507, 23.505], [1.284, 6.36, 20.262], [4.83, 9.899, 23.922], [2.913, 2.214, 19.653], [10.074, 7.5, 21.904], [3.022, 7.87, 19.851], [8.383, 8.712, 19.606], [4.116, 2.886, 18.021], [8.139, 10.179, 18.194], [4.809, 10.395, 18.264], [6.58, 10.227, 22.108], [8.332, 9.905, 23.919], [4.666, 4.893, 18.614], [3.08, 4.971, 22.11], [10.407, 8.279, 17.661], [6.502, 7.651, 19.659], [10.076, 10.226, 22.098], [8.305, 0.902, 20.2], [3.074, 2.25, 21.914], [1.467, 7.666, 15.355], [4.83, 0.842, 22.399], [10.08, 8.754, 23.488], [1.327, 0.839, 22.387], [10.068, 2.254, 21.908], [8.987, 2.919, 17.838], [1.04, 3.141, 18.821], [4.854, 0.403, 16.228], [8.328, 2.212, 23.871], [4.83, 6.09, 22.398], [3.089, 4.262, 19.732], [3.081, 8.753, 23.492], [6.59, 7.506, 21.913], [3.083, 7.499, 21.909], [3.082, 10.223, 22.101], [4.824, 4.651, 23.93], [3.151, 6.43, 18.434], [4.682, 8.952, 19.854], [1.329, 7.457, 23.857], [4.82, 1.258, 20.153], [1.478, 5.058, 18.667], [3.042, 6.963, 16.423], [8.339, 7.462, 23.87], [6.579, 4.978, 22.116], [6.575, 6.236, 18.13], [8.328, 0.846, 22.393], [1.329, 6.085, 22.391], [8.182, 4.842, 18.728], [4.822, 2.208, 23.875], [8.512, 3.468, 20.164], [4.835, 7.458, 23.868], [8.329, 4.656, 23.926], [10.078, 4.972, 22.105], [8.016, 2.326, 15.372], [6.585, 8.755, 23.498], [10.075, 3.502, 23.497], [1.33, 9.899, 23.912], [10.171, 6.615, 16.196], [1.116, 9.282, 14.134], [4.434, 2.794, 15.893], [4.867, 9.478, 14.84], [1.262, 9.897, 17.696], [10.017, 5.842, 18.425], [10.361, 3.462, 15.482], [3.153, 9.669, 13.974], [4.942, 6.306, 20.249], [6.412, 6.026, 15.812], [2.838, 2.701, 14.665], [6.479, 1.206, 12.946], [8.315, 4.851, 16.475], [0.994, 1.967, 14.4], [2.125, 6.679, 10.975], [8.237, 9.957, 16.297], [4.447, 5.197, 16.61], [1.569, 5.51, 16.731], [3.044, 8.728, 17.526], [6.355, 8.982, 18.081], [7.173, 2.898, 13.687], [2.822, 0.602, 18.338]]}, "structure_after_r2SCAN": {"cell_angstrom": [10.5, 10.5, 29.0], "elements": "Si O Si O O O O O O Si O O O O Si Si O Si O Si O O O O Si O Si Si O O Si O O Si Si Si O O O Si O Si O O O Si Si Si Si O O O O O O O O O O O Si Si O O Si O O Si O O O O O O O Hf Hf O O Hf O O O Hf O O Hf O Hf O O Hf O Hf O O Hf Hf O O Hf O O Hf O O O O Hf Hf Hf O O O O O Hf O Hf O O O O O O O O Hf Hf O O O Hf Hf Hf O O O O O O Hf Hf O Dy Sn Dy Sn Sn O O O O Dy O O O Dy O O O O O O Sn O", "tags": "0001010000110101000111100111100111110110010100100001100100011101111000111121211111212121212121111122121121212222111221222221121112212212122212221111111111111111111111", "positions_angstrom": [[9.522, 5.212, 6.293], [1.116, 10.161, 7.503], [8.882, 2.516, 6.286], [9.254, 0.355, 10.431], [2.77, 6.05, 5.46], [9.986, 2.452, 11.833], [8.828, 3.955, 5.509], [6.67, 3.954, 8.859], [2.35, 8.626, 5.578], [1.227, 9.735, 5.914], [0.461, 8.073, 12.414], [7.616, 7.392, 15.148], [7.623, 1.512, 6.019], [4.47, 8.505, 9.747], [9.323, 7.994, 6.232], [3.355, 4.502, 9.034], [2.025, 3.406, 5.198], [4.542, 7.228, 8.743], [2.175, 1.933, 7.249], [0.016, 1.072, 11.091], [6.255, 2.264, 10.68], [1.957, 4.47, 9.856], [0.601, 0.415, 12.448], [5.944, 7.46, 7.925], [6.15, 8.318, 6.545], [3.042, 0.24, 9.068], [7.628, 8.982, 14.669], [9.989, 7.759, 9.311], [0.883, 1.444, 9.725], [8.635, 5.38, 7.66], [1.447, 2.0, 5.791], [6.842, 10.19, 10.468], [4.222, 7.526, 15.214], [6.07, 0.791, 11.355], [9.404, 3.948, 11.601], [1.049, 5.564, 10.637], [1.71, 0.561, 5.07], [4.197, 3.164, 9.348], [4.553, 0.311, 11.221], [3.375, 7.465, 6.029], [9.518, 6.581, 5.45], [8.461, 3.312, 16.057], [7.717, 8.217, 6.125], [4.317, 5.776, 9.397], [3.365, 7.484, 7.654], [2.111, 4.739, 6.174], [1.484, 8.218, 11.219], [8.258, 4.146, 8.636], [6.875, 0.624, 7.185], [3.033, 4.495, 7.47], [9.944, 7.774, 7.739], [8.199, 4.176, 12.65], [0.209, 4.885, 11.856], [5.924, 9.937, 6.637], [8.842, 2.826, 7.884], [8.572, 8.4, 9.767], [4.935, 7.755, 5.573], [0.576, 4.932, 6.672], [10.242, 9.147, 5.544], [0.695, 8.676, 9.86], [8.195, 9.97, 9.629], [5.733, 2.719, 9.223], [5.98, 1.523, 8.177], [6.177, 9.188, 13.879], [3.68, 9.843, 10.25], [8.904, 4.144, 10.096], [8.996, 9.232, 13.862], [1.67, 0.915, 8.401], [10.326, 1.927, 5.914], [8.086, 10.448, 8.03], [10.375, 6.256, 9.747], [2.634, 9.296, 11.325], [5.8, 3.831, 18.557], [0.5, 0.103, 15.525], [0.718, 4.631, 23.636], [9.45, 2.027, 19.398], [7.723, 6.076, 22.106], [5.503, 4.125, 14.252], [7.64, 6.278, 19.953], [9.508, 7.584, 19.385], [9.516, 0.425, 18.065], [0.678, 1.161, 20.083], [5.966, 2.24, 21.63], [6.159, 2.185, 19.585], [0.711, 2.188, 23.573], [6.012, 1.002, 17.967], [2.467, 3.483, 23.212], [0.72, 8.845, 19.414], [5.968, 3.49, 23.216], [0.712, 6.33, 19.975], [4.221, 9.882, 23.632], [2.311, 2.196, 19.368], [9.465, 7.483, 21.615], [2.451, 7.822, 19.558], [7.794, 8.685, 19.306], [3.545, 2.849, 17.718], [7.547, 10.153, 17.892], [4.227, 10.394, 18.004], [5.971, 10.21, 21.819], [7.724, 9.888, 23.63], [4.091, 4.853, 18.305], [2.471, 4.954, 21.82], [9.805, 8.263, 17.394], [5.909, 7.636, 19.372], [9.467, 10.209, 21.808], [7.705, 0.885, 19.912], [2.466, 2.233, 21.624], [0.866, 7.632, 15.113], [4.221, 0.825, 22.11], [9.471, 8.737, 23.198], [0.719, 0.822, 22.097], [9.46, 2.237, 21.618], [8.46, 2.934, 17.635], [0.462, 3.119, 18.561], [4.341, 0.383, 15.977], [7.719, 2.195, 23.582], [4.221, 6.073, 22.109], [2.529, 4.229, 19.442], [2.472, 8.736, 23.202], [5.981, 7.488, 21.624], [2.474, 7.482, 21.62], [2.473, 10.206, 21.812], [4.215, 4.634, 23.64], [2.585, 6.386, 18.125], [4.088, 8.928, 19.575], [0.72, 7.44, 23.568], [4.224, 1.241, 19.861], [0.908, 5.026, 18.387], [2.473, 6.942, 16.133], [7.73, 7.444, 23.58], [5.97, 4.961, 21.826], [6.017, 6.23, 17.841], [7.719, 0.829, 22.104], [0.72, 6.068, 22.102], [7.601, 4.833, 18.483], [4.214, 2.191, 23.586], [7.89, 3.456, 19.918], [4.226, 7.441, 23.578], [7.72, 4.638, 23.637], [9.47, 4.955, 21.816], [7.413, 2.36, 15.262], [5.976, 8.738, 23.208], [9.466, 3.484, 23.208], [0.722, 9.882, 23.623], [9.586, 6.589, 15.956], [0.553, 9.279, 13.951], [4.106, 2.768, 15.629], [4.357, 9.441, 14.618], [0.677, 9.869, 17.468], [9.446, 5.822, 18.167], [9.839, 3.376, 15.269], [2.589, 9.609, 13.928], [4.339, 6.289, 19.952], [5.885, 6.024, 15.526], [2.468, 2.706, 14.475], [6.488, 1.169, 12.874], [7.813, 4.855, 16.224], [0.622, 1.961, 14.25], [2.102, 6.713, 11.038], [7.639, 9.917, 15.986], [3.932, 5.142, 16.302], [0.999, 5.48, 16.459], [2.448, 8.686, 17.259], [5.761, 8.969, 17.799], [6.879, 2.99, 13.484], [2.236, 0.577, 18.057]]}, "notes_on_the_results": {"known_limit": "Where our DFT code holds a lanthanide's 4f shell in the core, it uses pslibrary's PAW files with an added f projector. That projector was set by agreement with VASP, so a repeat in VASP isn't wholly independent. "}, "run_times": ["melt and quench of 2 cells with the learned potential PET-MAD, 64 runs (166 atoms): 2,540 to 7,335 s each on 4 vCPUs (AMD EPYC, Intel Xeon).", "r²SCAN relaxation in our DFT code, 127 runs (166 atoms): 110 to 2,167 s each on 16 vCPUs (AMD EPYC, Intel Xeon).", "HSE06 single point in our DFT code, 3 runs (166 atoms): 571 to 743 s each on 16 vCPUs (AMD EPYC)."]}